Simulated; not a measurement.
{"material": "amorphous SiO₂/largely crystalline HfO₂ with an oxide layer of 50% La and 50% Lu", "family": "dipole layers between amorphous silica and largely crystalline hafnia", "design": {"dopant": "La", "codopant": "Lu", "share": 50}, "added_cations_1e14_per_cm2": {"La": 3.63, "Lu": 3.63}, "method": "Learned potentials made this structure. NEP89 quenched the two films, and PET-MAD relaxed them, and then, with every mass set to 25 u, melted the middle of the stack at 5000 K, held it at 3200 K for 4.5 ps, cooled it to 1400 K in 9 ps and then to 100 K, and relaxed it. r²SCAN at 500 eV (PAW, Γ point, dipole correction) then relaxed it for up to 12 steps, towards 0.12 eV/Å. Atoms tagged 0 stayed where the potentials put them, and those tagged 2 moved as one body. The undoped stacks' and crystalline oxides' values were calculated beforehand in the DFT code, with the same PAW files. A threshold shift is the vacuum step of a blank, which is the same stack with a layer of HfO₂, less this stack's.", "check_against_measurements": "This method missed its check: for six elements, differences between mean shifts were 0.32 V off, where 0.25 was allowed and predicting no change gives 0.44. That supports a large change's direction, and not its size. The other quantities are unchecked. No measured shift was compared for Lu.", "limits": "There is no silicon channel, gate metal or fixed charge, and the layer was put at the interface by hand. The potentials have no explicit long-range electrostatics. PET-MAD's energies favour large dipoles more than r²SCAN's do, so it probably exaggerates differences between layers. The slab's free faces can set its gap. The melt's height is fixed by an assumed volume for each oxide, which the added thickness mostly repeats.", "note": "This is one small glass. Its step scatters from glass to glass by 0.6 to 1.2 V, depending on the layer, so only the mean of many is a prediction. A state's shares are as the DFT code divides it among the atoms, and another division would give other shares.", "zero_of_the_shifts": "The blank only adds HfO₂ to HfO₂, which should shift nothing, yet its vacuum step lies 0.26 ± 0.05 V from that of the stack with no layer, for an unknown cause. So the zero of these shifts is unsure by about that much, and those from the blank were mostly more negative than the measured ones.", "threshold_shift_of_all_cells_V": {"mean": -0.413, "standard_error": 0.068, "cells": 128, "mean_from_the_stack_with_no_layer": -0.148}, "r2SCAN": {"vacuum_step_hafnia_less_silica_eV": -1.416, "slab_gap_eV": 4.012, "highest_filled_state_shares": {"O": 0.94, "Si": 0.02, "Hf": 0.04, "Lu": 0.0, "La": 0.0}, "lowest_empty_state_shares": {"O": 0.4, "Si": 0.0, "Hf": 0.6, "Lu": 0.0, "La": 0.0}, "threshold_shift_V": 0.44, "largest_force_left_eV_per_angstrom": 0.101, "dopants": {"La": {"effective_coordination_number": 4.58, "oxygen_bond_angstrom": 2.408, "share_of_its_oxygens_on_Si": 0.56, "share_of_its_oxygens_on_Hf": 0.38}, "Lu": {"effective_coordination_number": 4.48, "oxygen_bond_angstrom": 2.153, "share_of_its_oxygens_on_Si": 0.38, "share_of_its_oxygens_on_Hf": 0.5}}, "Si_O_Si_bridges": 39, "oxygens_on_one_Si": 18, "O_O_bonds": 0}, "structure_from_the_learned_potentials": {"cell_angstrom": [10.5, 10.5, 30.0], "elements": "O O O O O O Si O Si Si Si O O O O O Si Si Si O O O O O O Si Si Si O O O Si O O O O Si O O O O Si O O O O Si Si O O Si Si O O Si O O O O O Si Si Si Si O O O Si O O O Si O O Hf O O Hf O Hf O O O Hf O Hf O O O O Hf O Hf Hf Hf Hf O O O O O O Hf O O O Hf O Hf O O O O Hf O O Hf Hf O O O Hf O O Hf O Hf O O O Hf Hf O O O Hf Hf O O O O Hf O O O O O Lu O O La O Lu O O O O La La O Lu Lu O La", "tags": "10111001101101000101001001100010000101111001000010001111001111100101010121112212222122111221211121121122211112112222121221122112211122122111222111111111111111111111", "positions_angstrom": [[5.325, 3.757, 10.09], [5.072, 6.774, 6.762], [5.512, 6.206, 10.349], [6.798, 3.81, 12.378], [10.342, 7.697, 11.613], [7.881, 7.636, 6.425], [1.552, 8.604, 6.768], [5.43, 8.687, 10.878], [4.363, 5.092, 10.01], [4.148, 9.952, 6.6], [4.963, 8.532, 16.516], [2.638, 8.411, 11.362], [2.979, 3.093, 6.67], [5.759, 1.65, 11.774], [3.766, 5.393, 8.492], [9.77, 1.144, 8.857], [4.413, 2.364, 6.901], [4.518, 1.019, 15.625], [8.202, 1.289, 9.261], [3.261, 4.968, 11.153], [1.189, 4.68, 8.252], [5.832, 3.13, 6.593], [7.881, 10.492, 10.13], [2.469, 7.542, 7.632], [9.342, 5.638, 5.704], [4.174, 8.623, 11.991], [4.211, 1.046, 12.038], [9.357, 4.074, 6.151], [6.7, 7.83, 8.617], [0.802, 9.751, 7.631], [1.285, 6.814, 9.781], [0.252, 5.694, 9.112], [4.373, 0.968, 6.053], [9.897, 6.681, 8.112], [2.63, 5.498, 6.169], [7.829, 7.319, 10.953], [3.447, 0.871, 9.054], [6.333, 8.642, 17.467], [0.637, 9.65, 10.164], [7.259, 0.772, 16.694], [8.919, 5.681, 12.795], [7.42, 2.819, 6.873], [1.883, 1.278, 8.871], [8.63, 2.939, 18.428], [0.444, 3.66, 6.063], [4.423, 2.023, 8.49], [1.805, 4.212, 6.795], [0.62, 0.262, 8.871], [3.013, 1.557, 15.414], [3.784, 10.035, 8.193], [9.432, 7.019, 6.572], [6.34, 7.835, 7.039], [4.611, 9.907, 15.759], [9.751, 5.355, 10.345], [6.365, 7.555, 10.172], [4.504, 7.433, 12.985], [8.34, 2.939, 5.465], [7.462, 1.465, 7.806], [4.975, 1.881, 16.995], [3.71, 0.599, 10.573], [8.521, 10.336, 16.968], [9.187, 6.461, 11.443], [9.577, 8.504, 14.799], [3.541, 6.37, 7.218], [8.438, 3.956, 7.549], [7.721, 2.587, 10.164], [2.795, 9.296, 5.895], [6.395, 2.999, 11.003], [5.598, 9.187, 6.475], [3.884, 8.166, 17.63], [0.24, 7.899, 6.028], [1.19, 8.139, 10.695], [7.818, 3.088, 22.517], [1.268, 1.453, 20.285], [7.168, 2.322, 13.744], [3.504, 10.239, 18.995], [7.817, 10.089, 22.518], [3.979, 1.334, 23.014], [4.136, 4.583, 14.46], [1.314, 6.583, 24.109], [7.862, 1.336, 24.474], [10.346, 6.585, 22.715], [10.345, 3.085, 22.717], [7.902, 3.276, 20.384], [2.609, 4.834, 24.485], [1.314, 3.083, 24.11], [6.191, 2.764, 19.218], [7.864, 3.268, 15.335], [8.693, 1.36, 20.804], [7.861, 4.836, 24.472], [6.569, 3.083, 24.104], [8.717, 1.321, 13.238], [9.231, 4.834, 23.002], [2.33, 3.115, 20.514], [4.994, 4.742, 19.219], [7.753, 9.994, 20.442], [0.168, 1.334, 24.53], [8.632, 10.011, 18.587], [6.504, 4.807, 20.608], [5.422, 1.333, 24.535], [10.473, 9.75, 14.221], [8.315, 8.392, 13.77], [1.315, 10.083, 24.11], [0.167, 4.835, 24.531], [2.568, 6.587, 22.528], [4.227, 10.082, 12.753], [7.076, 2.761, 17.149], [3.8, 4.786, 20.949], [6.939, 6.586, 17.128], [10.344, 10.083, 22.718], [0.72, 10.04, 18.738], [6.543, 8.337, 20.699], [5.092, 10.084, 22.722], [6.568, 6.583, 24.103], [2.609, 1.337, 24.486], [5.421, 8.333, 24.535], [2.383, 6.317, 20.309], [9.232, 1.334, 23.002], [8.916, 8.872, 16.334], [2.566, 3.088, 22.527], [7.819, 6.588, 22.517], [4.991, 8.618, 19.298], [6.02, 10.485, 19.549], [2.609, 8.336, 24.484], [3.981, 8.333, 23.012], [9.058, 8.368, 20.746], [7.549, 6.562, 20.414], [5.421, 4.834, 24.535], [7.861, 8.335, 24.472], [8.967, 4.892, 20.86], [2.014, 9.901, 20.23], [4.647, 1.393, 19.099], [0.167, 8.332, 24.532], [5.092, 3.084, 22.722], [10.416, 7.148, 15.079], [6.568, 10.082, 24.104], [9.232, 8.334, 23.002], [7.844, 5.94, 15.55], [5.821, 6.629, 19.066], [6.077, 4.644, 17.362], [5.093, 6.583, 22.72], [3.979, 4.833, 23.014], [2.566, 10.09, 22.528], [1.216, 4.722, 20.273], [3.293, 5.752, 18.63], [3.885, 1.575, 20.929], [8.437, 6.732, 18.552], [9.685, 5.273, 14.669], [1.118, 2.696, 17.094], [3.193, 2.111, 12.64], [5.98, 5.991, 13.784], [9.787, 0.789, 16.607], [10.478, 1.601, 18.475], [1.208, 7.927, 20.026], [3.529, 3.145, 18.832], [5.562, 1.498, 14.495], [3.652, 8.251, 20.785], [8.894, 9.814, 12.083], [2.933, 3.839, 16.489], [5.424, 7.205, 15.702], [10.032, 8.268, 18.779], [2.763, 4.097, 13.007], [1.015, 3.948, 14.339], [0.691, 1.449, 14.903]]}, "structure_after_r2SCAN": {"cell_angstrom": [10.5, 10.5, 30.0], "elements": "O O O O O O Si O Si Si Si O O O O O Si Si Si O O O O O O Si Si Si O O O Si O O O O Si O O O O Si O O O O Si Si O O Si Si O O Si O O O O O Si Si Si Si O O O Si O O O Si O O Hf O O Hf O Hf O O O Hf O Hf O O O O Hf O Hf Hf Hf Hf O O O O O O Hf O O O Hf O Hf O O O O Hf O O Hf Hf O O O Hf O O Hf O Hf O O O Hf Hf O O O Hf Hf O O O O Hf O O O O O Lu O O La O Lu O O O O La La O Lu Lu O La", "tags": "10111001101101000101001001100010000101111001000010001111001111100101010121112212222122111221211121121122211112112222121221122112211122122111222111111111111111111111", "positions_angstrom": [[5.355, 3.765, 10.039], [5.072, 6.774, 6.762], [5.538, 6.206, 10.339], [6.815, 3.853, 12.331], [10.358, 7.7, 11.607], [7.881, 7.636, 6.425], [1.552, 8.604, 6.768], [5.41, 8.698, 10.827], [4.394, 5.099, 9.993], [4.148, 9.952, 6.6], [5.039, 8.713, 16.474], [2.644, 8.428, 11.361], [2.979, 3.093, 6.67], [5.774, 1.673, 11.727], [3.766, 5.393, 8.492], [9.77, 1.144, 8.857], [4.413, 2.364, 6.901], [4.588, 1.193, 15.603], [8.202, 1.289, 9.261], [3.294, 4.97, 11.131], [1.189, 4.68, 8.252], [5.832, 3.13, 6.593], [7.88, 10.497, 10.133], [2.469, 7.542, 7.632], [9.342, 5.638, 5.704], [4.19, 8.633, 11.972], [4.246, 1.052, 12.022], [9.357, 4.074, 6.151], [6.7, 7.83, 8.617], [0.802, 9.751, 7.631], [1.289, 6.819, 9.771], [0.252, 5.694, 9.112], [4.373, 0.968, 6.053], [9.897, 6.681, 8.112], [2.63, 5.498, 6.169], [7.83, 7.338, 10.954], [3.447, 0.871, 9.054], [6.419, 8.849, 17.416], [0.646, 9.654, 10.157], [7.376, 0.959, 16.58], [8.922, 5.724, 12.793], [7.42, 2.819, 6.873], [1.883, 1.278, 8.871], [8.7, 3.124, 18.367], [0.444, 3.66, 6.063], [4.423, 2.023, 8.49], [1.805, 4.212, 6.795], [0.62, 0.262, 8.871], [3.074, 1.721, 15.442], [3.784, 10.035, 8.193], [9.432, 7.019, 6.572], [6.34, 7.835, 7.039], [4.687, 10.081, 15.71], [9.742, 5.369, 10.34], [6.372, 7.566, 10.171], [4.537, 7.431, 12.94], [8.34, 2.939, 5.465], [7.462, 1.465, 7.806], [5.091, 2.046, 16.957], [3.697, 0.602, 10.574], [8.606, 10.491, 16.897], [9.188, 6.492, 11.431], [9.675, 8.59, 14.782], [3.541, 6.37, 7.218], [8.438, 3.956, 7.549], [7.748, 2.602, 10.149], [2.795, 9.296, 5.895], [6.411, 3.018, 10.973], [5.598, 9.187, 6.475], [3.968, 8.374, 17.604], [0.24, 7.899, 6.028], [1.201, 8.142, 10.688], [7.92, 3.309, 22.459], [1.371, 1.658, 20.244], [7.241, 2.414, 13.717], [3.6, 10.453, 18.958], [7.919, 10.31, 22.46], [4.081, 1.555, 22.956], [4.196, 4.646, 14.447], [1.416, 6.804, 24.051], [7.964, 1.557, 24.416], [10.448, 6.806, 22.657], [10.447, 3.306, 22.659], [7.996, 3.49, 20.324], [2.711, 5.055, 24.427], [1.416, 3.304, 24.052], [6.281, 2.966, 19.177], [7.9, 3.457, 15.255], [8.808, 1.573, 20.739], [7.963, 5.056, 24.414], [6.67, 3.304, 24.046], [8.793, 1.407, 13.234], [9.333, 5.055, 22.944], [2.431, 3.319, 20.459], [5.094, 4.941, 19.161], [7.856, 10.207, 20.388], [0.27, 1.555, 24.472], [8.713, 10.203, 18.521], [6.602, 5.015, 20.553], [5.524, 1.554, 24.477], [10.588, 9.818, 14.203], [8.414, 8.485, 13.754], [1.416, 10.304, 24.052], [0.269, 5.056, 24.473], [2.67, 6.808, 22.47], [4.295, 10.09, 12.736], [7.145, 2.94, 17.097], [3.911, 5.0, 20.894], [7.015, 6.782, 17.092], [10.446, 10.304, 22.66], [0.817, 10.235, 18.702], [6.648, 8.551, 20.64], [5.194, 10.304, 22.664], [6.67, 6.803, 24.045], [2.711, 1.558, 24.428], [5.523, 8.553, 24.477], [2.489, 6.517, 20.255], [9.334, 1.555, 22.944], [9.008, 9.01, 16.298], [2.668, 3.309, 22.469], [7.921, 6.808, 22.459], [5.096, 8.84, 19.249], [6.13, 10.705, 19.5], [2.711, 8.557, 24.426], [4.083, 8.554, 22.954], [9.164, 8.589, 20.696], [7.64, 6.769, 20.36], [5.523, 5.054, 24.477], [7.962, 8.556, 24.414], [9.062, 5.102, 20.796], [2.116, 10.096, 20.182], [4.741, 1.596, 19.05], [0.269, 8.553, 24.474], [5.194, 3.304, 22.664], [10.479, 7.215, 15.076], [6.67, 10.303, 24.046], [9.334, 8.554, 22.944], [7.914, 6.104, 15.53], [5.908, 6.836, 19.026], [6.178, 4.834, 17.321], [5.195, 6.804, 22.662], [4.081, 5.054, 22.956], [2.668, 10.311, 22.47], [1.326, 4.931, 20.236], [3.386, 5.95, 18.574], [3.997, 1.803, 20.878], [8.521, 6.937, 18.503], [9.724, 5.335, 14.661], [1.147, 2.89, 17.108], [3.225, 2.11, 12.642], [6.035, 6.038, 13.803], [9.899, 0.92, 16.572], [10.525, 1.772, 18.468], [1.314, 8.12, 19.97], [3.623, 3.348, 18.774], [5.592, 1.643, 14.426], [3.754, 8.47, 20.738], [8.971, 9.893, 12.074], [2.926, 4.055, 16.483], [5.494, 7.371, 15.677], [10.131, 8.458, 18.724], [2.824, 4.121, 12.996], [1.079, 4.025, 14.338], [0.78, 1.532, 14.864]]}, "run_times": ["melt and quench of 2 cells with the learned potential PET-MAD, 64 runs (164 atoms): 2,017 to 5,329 s each on 4 vCPUs (AMD EPYC, Intel Xeon).", "r²SCAN relaxation, 128 runs (164 atoms): 129 to 757 s each on 16 vCPUs (AMD EPYC, Intel Xeon).", "HSE06 single point, 4 runs (164 atoms): 446 to 732 s each on 16 vCPUs (AMD EPYC, Intel Xeon)."]}